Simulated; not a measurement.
{"formula": "MgCu6Ge2", "space_group": "P4/mmm", "property": "plasma frequency and Fermi velocity", "method": {"name": "r²SCAN", "program": "The DFT code and BoltzTraP2 26.3.1", "known_error": "In our tests on 28 metals, its plasma frequencies missed the measured ones by 13% in the median and were mostly too high, most of all in the magnets Fe and FeSn, at 1.7 and 2.6 times the measured."}, "notes": ["BoltzTraP2 interpolated the bands from 369 irreducible k-points. The sums over the Fermi surface are at 300 K, without spin–orbit coupling. The plasma frequency is Drude's, unscreened. All electrons are taken to have one mean free path λ, which isn't calculated. Correlations that make electrons heavier are left out."], "values": {"plasma_frequency_eV": 6.56, "rms_fermi_velocity_1e5_m_per_s": 8.78, "resistivity_times_mean_free_path_1e-16_ohm_m2": 10.5, "lowest_plasma_frequency_eV": 6.04, "highest_plasma_frequency_eV": 6.81, "resistivity_times_mean_free_path_along_best_axis_1e-16_ohm_m2": 9.81, "resistivity_times_mean_free_path_along_worst_axis_1e-16_ohm_m2": 12.0}, "structure": {"cell": {"a": 3.978, "c": 8.03}, "sites": [["Mg", "1a", 0, 0, 0], ["Cu", "1b", 0, 0, 0.5], ["Cu", "1d", 0.5, 0.5, 0.5], ["Cu", "4i", 0, 0.5, 0.3135], ["Ge", "2h", 0.5, 0.5, 0.1502]], "relaxed_in": "r²SCAN", "starting_structure": "a calculated one from the Alexandria database"}, "ground_state": {"method": "r²SCAN", "program": "dft", "energy_above_hull_meV_per_atom": 100, "magnetic_order": "none"}, "notes_on_the_results": {"notes": ["The plasma frequency is 6.81 eV in the ab plane and 6.04 along c, with a root mean square of 6.56. On their own k-mesh, these sums have 0.30 states per eV and atom at the Fermi level.", "The resistivity times λ is 9.81 × 10⁻¹⁶ Ω m² in the ab plane and 12.0 along c, with a harmonic mean of 10.5."]}, "run_times": {"this_property": ["r²SCAN single point with band energies (9 atoms, 384 k-points, bands at 65 k-points): 23 s on 4 vCPUs (Intel Xeon).", "r²SCAN single point with band energies, 4 runs (9 atoms, 384 k-points): from 9 s (bands at 320 k-points) to 18 s (bands at 369 k-points) on 16 vCPUs, summing to 58 s.", "BoltzTraP2, band interpolation and Boltzmann transport, 3 runs (9 atoms, 5 bands): from 17 s (164 irreducible k-points) to 23 s (369 irreducible k-points) on 4 vCPUs (Intel Xeon), summing to 59 s.", "Together these used 21 vCPU-minutes."]}}